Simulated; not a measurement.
{"material": "amorphous C₅₃H₄₇ at 1.947 g/cm³", "nominal_atomic_percent": {"C": 53.0, "H": 47.0}, "how_its_cells_were_made": "Learned potentials (NEPs) cooled 6 melts of about 149 atoms (starting temperature 4000 K) at 8.8 to 35 K/ps, at the stated density. Of several coolings of each, the amorphous one of lowest energy was annealed by the learned potential PET-MAD. The amorphous ones were 5 from NEP89. VASP, in r²SCAN+rVV10 without spin, then relaxed each glass's atoms at 0 K. Springs hindered gas molecules from forming while it was hot. The density is an input. So fast a quench leaves far more dangling bonds than a real film has, and the composition may really crystallise or unmix.", "remarks": ["Some of these results are doubtful; see the notes after them."], "cell": "Number 3 of 5. One cell's values scatter about the glass's.", "atoms_in_the_cell": {"C": 79, "H": 70}, "structure": {"method": "A learned potential's quench, last relaxed in r²SCAN+rVV10 by our DFT code.", "cubic_cell_side_angstrom": 9.544, "positions_angstrom": {"C": [[2.33, 2.39, 2.47], [8.89, 0.24, 9.09], [8.95, 4.03, 5.89], [7.4, 6.24, 3.2], [5.62, 5.83, 6.36], [7.68, 1.27, 2.73], [8.72, 1.13, 5.43], [1.63, 2.64, 7.41], [9.08, 7.04, 6.54], [5.93, 4.45, 8.94], [2.91, 0.55, 0.88], [3.94, 1.84, 7.62], [1.81, 0.72, 5.69], [2.65, 4.97, 3.16], [8.45, 0.34, 7.68], [6.93, 0.77, 3.81], [3.05, 8.33, 6.68], [4.74, 4.54, 8.38], [3.27, 6.01, 7.27], [8.52, 5.25, 1.1], [8.77, 6.35, 5.24], [6.25, 3.46, 0.43], [7.24, 1.16, 1.43], [0.02, 1.57, 4.36], [2.88, 6.9, 6.18], [2.22, 8.5, 7.91], [9.25, 8.05, 3.53], [5.29, 1.86, 8.3], [8.96, 1.96, 3.05], [6.57, 4.72, 5.94], [1.35, 1.4, 4.5], [8.45, 5.91, 7.34], [4.48, 5.46, 7.3], [5.32, 9.23, 5.92], [0.85, 7.14, 3.07], [6.64, 0.04, 6.13], [2.78, 2.06, 1.08], [7.23, 9.33, 7.39], [1.52, 9.37, 0.83], [2.73, 5.01, 9.51], [2.65, 9.23, 5.59], [5.79, 1.02, 1.1], [8.14, 1.4, 0.27], [1.76, 3.75, 2.78], [6.19, 3.78, 4.75], [8.58, 8.41, 0.03], [8.14, 7.19, 4.16], [6.52, 8.49, 8.34], [5.67, 0.1, 3.48], [2.32, 6.02, 8.43], [3.52, 3.82, 8.96], [7.19, 8.0, 9.43], [2.22, 1.39, 3.36], [2.17, 7.48, 8.93], [3.97, 2.9, 0.62], [1.19, 1.09, 6.97], [5.31, 2.26, 0.24], [3.88, 4.66, 4.05], [3.44, 9.04, 4.38], [2.97, 2.86, 7.95], [3.36, 3.84, 5.18], [2.79, 0.03, 3.17], [7.4, 0.73, 5.12], [5.13, 8.24, 8.11], [5.21, 4.11, 3.6], [4.54, 8.6, 6.93], [1.77, 7.87, 0.7], [9.23, 0.95, 6.71], [0.82, 0.46, 9.23], [1.51, 0.11, 8.01], [1.73, 7.08, 1.85], [4.95, 0.77, 2.33], [3.63, 5.74, 0.95], [4.74, 0.18, 4.66], [7.76, 6.43, 1.74], [8.04, 5.2, 6.02], [2.88, 6.12, 2.17], [6.65, 7.06, 0.91], [3.71, 9.53, 2.0]], "H": [[0.1, 5.86, 4.8], [1.84, 6.74, 5.88], [7.29, 3.24, 0.34], [9.12, 5.3, 7.94], [5.66, 4.79, 2.88], [1.33, 5.74, 8.05], [6.21, 6.54, 6.92], [0.84, 3.13, 7.99], [3.1, 2.84, 4.84], [8.68, 3.24, 6.59], [3.56, 6.77, 2.75], [8.52, 7.18, 1.78], [1.08, 4.04, 1.99], [7.42, 7.86, 4.62], [5.86, 8.58, 3.25], [8.74, 3.04, 3.04], [6.58, 4.02, 6.77], [4.51, 5.19, 1.23], [6.16, 3.86, 1.44], [7.1, 3.44, 4.28], [6.0, 6.32, 0.45], [7.67, 6.29, 8.0], [5.8, 2.87, 5.21], [8.89, 8.4, 1.06], [4.0, 8.49, 1.77], [8.18, 5.01, 0.11], [2.03, 5.42, 3.93], [7.55, 1.83, 9.01], [5.09, 3.16, 3.09], [8.94, 3.64, 4.88], [7.62, 5.22, 3.49], [3.49, 6.74, 5.31], [0.42, 4.36, 6.09], [3.67, 7.99, 4.18], [5.98, 2.45, 7.71], [0.03, 5.51, 1.01], [1.52, 7.1, 3.93], [4.17, 3.56, 1.46], [0.96, 0.03, 1.74], [6.33, 6.39, 3.36], [8.46, 7.92, 6.61], [4.55, 7.77, 8.88], [0.43, 6.13, 3.05], [1.95, 2.43, 0.48], [9.24, 7.69, 9.06], [1.96, 8.91, 3.0], [1.57, 3.06, 6.41], [4.07, 3.74, 5.98], [5.65, 0.16, 0.46], [4.14, 5.64, 4.43], [5.99, 7.63, 1.58], [5.64, 0.85, 8.23], [4.63, 1.72, 2.73], [1.14, 3.61, 3.66], [0.93, 1.53, 9.33], [0.16, 1.83, 2.27], [6.73, 5.05, 8.54], [8.89, 2.16, 0.51], [4.52, 1.26, 4.78], [2.48, 4.32, 5.6], [4.04, 1.7, 6.55], [1.83, 4.66, 0.46], [8.83, 8.71, 2.78], [3.4, 0.9, 7.88], [4.01, 6.64, 0.48], [3.42, 0.35, 9.49], [0.54, 7.35, 6.79], [8.45, 4.36, 1.71], [0.09, 8.7, 4.32], [5.28, 6.42, 5.52]]}}, "density": {"method": "It's an input.", "g_per_cm3": 1.95}, "pressure": {"method": "The static pressure at that density, in r²SCAN+rVV10 by our DFT code.", "known_error": "It was within 1.5 GPa of VASP's in 19 films. It depends on the quench, and isn't a prediction of a deposited film's stress.", "caution": "Some of these results are doubtful; see the notes after them.", "gpa": 11.8, "notes_on_the_results": {"caution": ["At this density the quenched network is strongly compressed, so the values below aren't those of a film that is free of stress."]}}, "thermal_conductivity": {"method": "Calculated by the harmonic theory of Allen and Feldman, in r²SCAN+rVV10 without spin, by our plane-wave PAW DFT code. That relaxed the cell's atoms again at its volume, to 0.003 eV/Å, and found its force constants by perturbation theory, at 500 eV and the k-point (¼, ¼, ¼). They were interpolated to 4×4×4 wavevectors. The long-ranged forces of the Born charges are left out in this cell, where the filled and empty levels at that k-point, which may be a defect's, lie within 0.5 eV, and the levels there are smeared by 0.05 eV. A mode's diffusivity sums its couplings to the others by the heat flux, and we gave that sum's delta function a Gaussian's standard deviation of 2.6 meV, which is four spacings of the lower half of the modes. The modes have Bose–Einstein statistics, and the structure is frozen at every temperature. Anharmonicity, the long free paths of sound waves, any electrons' heat and a film's interfaces are left out.", "known_error": "It failed its check, and can read far too low. For 17 films of silicon nitride, silicon and carbon at room temperature, it gave a median 0.7 of the measured value, and 0.4 to 1.0 for eight in ten. It told them apart no better than one constant does. Hydrogenated silicon came out at a third of the measured value, and a bulk diamond-like carbon at under a tenth. Three carbon films read 0.8 to 1.5 at room temperature, and 0.4 to 0.9 at 100 K.", "cautions": ["Some of these results are doubtful; see the notes after them."], "at_300_k_w_per_m_k": 1.13, "along_x_y_and_z_at_300_k_w_per_m_k": [1.13, 0.814, 1.44], "by_temperature_w_per_m_k": {"100 K": 0.362, "150 K": 0.596, "200 K": 0.802, "250 K": 0.978, "300 K": 1.13, "400 K": 1.36, "500 K": 1.52, "600 K": 1.63}, "notes_on_the_results": {"cautions": ["In this cell, halving or doubling the Gaussian changes the value at 100 K by 11%."]}}, "notes_on_the_results": {"remarks": ["1 of the 6 melts ended with crystallites or stacked layers, and is left out."]}, "run_times": ["r²SCAN+rVV10 relaxation, perturbation theory and Allen–Feldman sums in our DFT code (149 atoms): 441 s on 16 vCPUs (AMD EPYC)."]}